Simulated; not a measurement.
{"formula": "ReAl6", "space_group": "Cmcm", "property": "plasma frequency and Fermi velocity", "method": {"name": "r²SCAN", "program": "The DFT code and BoltzTraP2 26.3.1", "known_error": "In our tests on 28 metals, its plasma frequencies missed the measured ones by 13% in the median and were mostly too high, most of all in the magnets Fe and FeSn, at 1.7 and 2.6 times the measured."}, "notes": ["BoltzTraP2 interpolated the bands from 414 irreducible k-points. The sums over the Fermi surface are at 300 K, without spin–orbit coupling. The plasma frequency is Drude's, unscreened. All electrons are taken to have one mean free path λ, which isn't calculated. Correlations that make electrons heavier are left out."], "structure": {"cell": {"a": 7.592, "b": 6.573, "c": 8.99}, "sites": [["Re", "4c", 0, 0.0425, 0.25], ["Al", "8e", 0.1754, 0, 0], ["Al", "8f", 0, 0.3675, 0.1004], ["Al", "8g", 0.1808, 0.7078, 0.25]], "relaxed_in": "r²SCAN", "starting_structure": "a calculated one from the Materials Project"}, "values": {"plasma_frequency_eV": 3.2, "rms_fermi_velocity_1e5_m_per_s": 5.63, "resistivity_times_mean_free_path_1e-16_ohm_m2": 29.0, "lowest_plasma_frequency_eV": 2.44, "highest_plasma_frequency_eV": 3.58, "resistivity_times_mean_free_path_along_best_axis_1e-16_ohm_m2": 22.0, "resistivity_times_mean_free_path_along_worst_axis_1e-16_ohm_m2": 49.1}, "ground_state": {"method": "r²SCAN", "program": "dft", "energy_above_hull_meV_per_atom": 15, "magnetic_order": "none"}, "notes_on_the_results": {"notes": ["The plasma frequency is 3.58 eV along c, 3.45 along b and 2.44 along a, with a root mean square of 3.20. On their own k-mesh, these sums have 0.20 states per eV and atom at the Fermi level.", "The resistivity times λ is 22.0 × 10⁻¹⁶ Ω m² along c, 26.5 along b and 49.1 along a, with a harmonic mean of 29.0."]}, "run_times": {"this_property": ["r²SCAN single point with band energies, 5 runs (14 atoms, 216 k-points): from 7 s (bands at 69 k-points) to 13 s (bands at 320 k-points) on 16 vCPUs (AMD EPYC), summing to 53 s.", "BoltzTraP2, band interpolation and Boltzmann transport, 3 runs (14 atoms, 5 bands): from 2 s (69 irreducible k-points) to 5 s (414 irreducible k-points) on 4 vCPUs (AMD EPYC), summing to 10 s.", "Together these used 15 vCPU-minutes."]}}